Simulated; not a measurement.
{"formula": "CaGa2Te4", "space_group": "I422", "property": "refractive index and optical absorption", "method": {"name": "r²SCAN+rVV10 by independent particles, moved to HSE06's gap, without excitons, local fields, phonons or spin–orbit coupling", "program": "dft", "known_error": "In our tests on 54 crystals with direct gaps over 1.2 eV, it missed the refractive index measured below the gap by 3% on average, while Abbe numbers were about a quarter too high, and absorption near the edge was often only half the measured."}, "notes": ["If p, d or f levels of Te form a band edge, spin–orbit coupling mixes them, which can brighten a weak or forbidden transition, though not one that parity forbids.", "Coordinates of k are in the reciprocal axes of the conventional cell.", "The remaining notes are on the crystal's structure and ground state.", "With spin–orbit coupling a gap in r²SCAN+rVV10 is usually too narrow, so it needn't be nearer the real one than the gap without."], "caution": "Some of these results are doubtful; see the notes after them.", "structure": {"cell": {"a": 8.061, "c": 6.657}, "sites": [["Ca", "2a", 0, 0, 0], ["Ga", "4c", 0, 0.5, 0], ["Te", "8j", 0.179, 0.679, 0.25]], "relaxed_in": "r²SCAN+rVV10", "starting_structure": "a calculated one from the Alexandria database"}, "values": {"refractive_index_at_long_wavelengths": 3.01, "electronic_permittivity": 9.07, "refractive_index_at_589_nm": 3.66, "refractive_index_at_589_nm_by_polarisation": {"across c": 3.51, "along c": 3.94}, "birefringence_at_long_wavelengths": 0.356, "birefringence_at_589_nm": 0.433, "abbe_number": null, "onset_of_direct_absorption_at_1_per_μm_eV": 2.08, "onset_above_band_gap_eV": 1.32, "onset_of_direct_absorption_at_10_per_μm_eV": 2.4, "direct_absorption_at_589_nm_per_μm": 1.3, "efficiency_of_an_ideal_solar_cell_0.5_μm_thick_by_direct_absorption_percent": 6.4}, "ground_state": {"method": "r²SCAN+rVV10", "program": "dft", "energy_above_hull_meV_per_atom": 40, "magnetic_order": "none"}, "notes_on_the_results": {"notes": ["Every transition is moved up by 0.44 eV, which makes the least direct gap 1.13 eV, as in HSE06. The band gap in HSE06 is 0.75 eV, and without phonons nothing is absorbed between the two.", "The transition across r²SCAN+rVV10's least direct gap, at the zone-boundary point k = (1, 0, 0), is forbidden or nearly so: its Kane energy 2|p|²/m is under 0.01 eV. The first transition at that point whose mean Kane energy is 1 eV or more lies 1.34 eV higher.", "Direct absorption that is under 1 per μm, but can still matter in a thick piece, begins at the least direct gap of 1.13 eV.", "The polarisations' onsets lie close together: their spread, from where one reaches 1 per μm to where all do, is 0.08 eV.", "Up to 8 eV, the mean ε₂, smoothed by 0.1 eV, has peaks of 12 at 3.8 eV and 13 at 5.0 eV.", "Light of 589 nm lies above the direct gap, so the index there is the real part of a complex one, which we haven't tested and which can change fast with the wavelength. The mean index rises by 0.5174 from 656 to 486 nm, for an Abbe number of 5.2, which doesn't count, since the crystal absorbs at or near those wavelengths.", "Sunlight (AM1.5G) offers 57.4 mA/cm² above the band gap of 0.75 eV, of which a film 500 nm thick on a mirror, with no reflection at its front, absorbs 15.8 by direct transitions. With only the radiative loss of a perfect absorber with that gap, a film's efficiency would be 6.4%. With so indirect a gap a real film also absorbs with a phonon's help, as silicon does, and could be far more efficient.", "Spin–orbit coupling, which is left out, narrows the band gap by 0.17 eV, but hardly changes the least direct one.", "The onsets share the error of HSE06's gap. In our tests on 27 semiconductors to which it gave under 1 eV, HSE06 missed the measured gap by 0.2 eV on average.", "The remaining notes are on the crystal's structure and ground state.", "Another structure of this formula, one built by analogy with a form of SrGa₂Te₄, in space group Cccm, lies 18 meV per atom below the crystal.", "In r²SCAN+rVV10, a gap as narrow as this crystal's is often half the real one, or less."]}, "run_times": {"this_property": ["HSE06 single point with band energies (7 atoms, 4×4×4 k-mesh, bands at 2 k-points): 17 s on 16 vCPUs (AMD EPYC).", "r²SCAN+rVV10 single point with independent-particle optics (7 atoms, 144 k-points, 72-point k-mesh for the optics, 94 bands, k·p interpolation between the k-points): 72 s on 4 vCPUs (Intel Xeon).", "r²SCAN+rVV10 single point with independent-particle optics (7 atoms, 144 k-points, 1 k-point for the optics, 17 empty bands): 37 s on 4 vCPUs (AMD EPYC).", "Together these used 12 vCPU-minutes."]}}